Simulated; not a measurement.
{"series": "Selective deposition: a layer of each inhibitor on amorphous TiO₂ with 4.1 OH per nm²", "what_changes": "the inhibitor", "about": "These values are gathered from the members' own records, and the series may have further members that aren't given here. A pair of members is compared in the methods that have both. The methods disagree on it if two put it in opposite orders, each by more than any stated margin, and it's otherwise too close to tell if one is within that margin. Signs are counted likewise. A percentage is null where the mean size is within the margin. Agreement between methods doesn't show that they're right.", "quantities": [{"quantity": "the energy of adding the first molecule, in eV", "methods_and_checks": ["Plane-wave PAW DFT on slabs in the DFT code, with no zero-point terms. Learned potentials proposed the packings, r²SCAN+rVV10 relaxed them, and any other method is a single point on those. Each energy is that of its own equation, and the full layer is by our own criterion. A lower packing may exist. This method's transition states missed our check against measurements: r²SCAN+rVV10 put 18 of 19, mostly of small molecules on silicon and metals, lower against the gas than experiments do, and was off by 0.38 eV on average (76% of their mean size, or 3.7 decades in a rate at 250 °C), and rev-vdW-DF2 by 0.30 eV (59%). A second check judged r²SCAN+rVV10's mean errors by pass marks that we fixed beforehand. Its measurements are mostly of small molecules, and its desorptions mostly of weakly bound ones, near 200 K. The 55 free-energy barriers to desorption from metals were 22% off, mostly too high, which passes, but is no better than guessing one value for all (rev-vdW-DF2 was 30% off, mostly too low, and misses). Without Au and Ag r²SCAN+rVV10's error is 32%, which would miss. The 31 on bare oxides and graphite were 18% off, which passes (rev-vdW-DF2 was 29% off, and misses). The 20 prefactors of desorption were 1.5 decades off, mostly too high, which only just passes, but is no better than guessing one value for all. The 16 free-energy barriers to a first reaction on metals were 26% off, mostly too low, which misses (rev-vdW-DF2 was 26% off, mostly too low, and misses). The 14 free-energy barriers to a layer's decomposition on metals were 51% off, mostly too high, which misses, and is no better than guessing one value for all (rev-vdW-DF2 was 50% off, and misses). The worst was four times too high, in a perfect layer that left its fragments no free site, and 3 more layers gave no value. The 10 chances that a precursor reacts at a collision were 4.2 decades off, too high in 8, which misses, and is no better than guessing one value for all (rev-vdW-DF2 was 4.0 decades off, too high in 8, and misses). About half of those references are our estimates from the dose that saturates a face, whereas the calculation is for its best site. The 12 chances that H₂ or CH₄ reacts at a collision with a metal were 1.6 decades off, too high in 12, which passes (rev-vdW-DF2 was 1.0 decades off, too high in 10, and passes). The 43 full layers' densities were 27% off, which misses. On metals the outcome was right for 42 of 43 molecules that react on heating, and 18 of 27 that leave whole, which misses. Another 5 of its slowest cases hadn't ended. No rate was checked for a precursor of Mo, Ru or Hf, on a native oxide, or for any precursor on a layer. These are calculated steps on ideal slabs, and no forecast of whether or where a film grows, even where the methods agree. A rule that we built on such steps called 22 of 50 published cases of selective deposition rightly (44%), where always saying “no selectivity” gets 25."], "members": [{"member": "AcOH [acetic acid]", "note": "AcOH + OH* → C₂H₃O₂* + H₂O, up to 4.1 per nm².", "r²SCAN+rVV10": -0.78, "rev-vdW-DF2": -0.64, "optB88-vdW": -0.71, "HSE06-D3(BJ)": -0.73, "ωB97M-V": -0.76}, {"member": "BuPO₃H₂ [butylphosphonic acid]", "note": "BuPO₃H₂ + OH* → PC₄H₁₀O₃* + H₂O, up to 3.4 per nm².", "r²SCAN+rVV10": -1.54, "rev-vdW-DF2": -1.34, "optB88-vdW": -1.51, "HSE06-D3(BJ)": -1.65, "ωB97M-V": -1.59}, {"member": "BuSH [butanethiol]", "note": "BuSH + OH* → C₄H₉S* + H₂O, up to 2.7 per nm². Its own record lists a doubt.", "r²SCAN+rVV10": -0.16, "rev-vdW-DF2": -0.13, "optB88-vdW": -0.3, "HSE06-D3(BJ)": -0.4, "ωB97M-V": -0.14}, {"member": "EtOH [ethanol]", "note": "EtOH + OH* → C₂H₅O* + H₂O, up to 4.1 per nm². Its own record lists a doubt.", "r²SCAN+rVV10": -0.41, "rev-vdW-DF2": -0.41, "optB88-vdW": -0.5, "HSE06-D3(BJ)": -0.46, "ωB97M-V": -0.4}, {"member": "Hacac [acetylacetone (enol)]", "note": "Hacac + OH* → C₅H₇O₂* + H₂O, up to 2.0 per nm². Its own record lists a doubt.", "r²SCAN+rVV10": -1.05, "rev-vdW-DF2": -0.87, "optB88-vdW": -1.04, "HSE06-D3(BJ)": -1.08, "ωB97M-V": -1.09}, {"member": "Si(nPr)(OMe)₃ [trimethoxy(propyl)silane]", "note": "Si(nPr)(OMe)₃ + H* → SiC₅H₁₃O₂* + CH₄O, up to 2.0 per nm². Its own record lists a doubt.", "r²SCAN+rVV10": -1.25, "rev-vdW-DF2": -1.06, "optB88-vdW": -1.29, "HSE06-D3(BJ)": -1.37, "ωB97M-V": -1.32}, {"member": "SiMe₂(NMe₂)₂ [bis(dimethylamino)dimethylsilane]", "note": "SiMe₂(NMe₂)₂ + H* → SiC₄H₁₂N* + C₂H₇N, up to 2.0 per nm².", "r²SCAN+rVV10": -1.43, "rev-vdW-DF2": -1.34, "optB88-vdW": -1.54, "HSE06-D3(BJ)": -1.59, "ωB97M-V": -1.41}, {"member": "SiMe₃(NMe₂) [(dimethylamino)trimethylsilane]", "note": "SiMe₃(NMe₂) + H* → SiC₃H₉* + C₂H₇N, up to 3.4 per nm².", "r²SCAN+rVV10": -1.23, "rev-vdW-DF2": -1.14, "optB88-vdW": -1.32, "HSE06-D3(BJ)": -1.38, "ωB97M-V": -1.24}, {"member": "aniline", "note": "aniline + OH* → C₆H₆N* + H₂O, up to 2.7 per nm². Its own record lists a doubt.", "r²SCAN+rVV10": 0.05, "rev-vdW-DF2": 0.08, "optB88-vdW": -0.09, "HSE06-D3(BJ)": -0.2}, {"member": "hexyne [3-hexyne]", "note": "hexyne + H* → C₆H₁₁*, up to 2.7 per nm². Its own record lists a doubt.", "r²SCAN+rVV10": -1.95, "rev-vdW-DF2": -1.87, "optB88-vdW": -2.06, "HSE06-D3(BJ)": -2.12, "ωB97M-V": -1.82}, {"member": "pyridine", "note": "pyridine + H* → C₅H₆N*, up to 1.4 per nm². Its own record lists a doubt.", "r²SCAN+rVV10": -1.44, "rev-vdW-DF2": -1.4, "optB88-vdW": -1.61, "HSE06-D3(BJ)": -1.61, "ωB97M-V": -1.45}], "agreement": {"margin": 0.03, "all methods": {"on_each_member's_sign": {"agree": 10, "disagree": 1}, "on_each_pair's_order": {"agree": 51, "disagree": 2, "too_close_to_tell": 2}}, "rev-vdW-DF2 against r²SCAN+rVV10": {"on_each_member's_sign": {"agree": 11, "disagree": 0}, "on_each_pair's_order": {"agree": 51, "disagree": 1, "too_close_to_tell": 3}, "mean_difference": 0.0973, "mean_absolute_difference_as_percent_of_the_mean_size": 9.5, "mean_absolute_difference_in_changes_between_members_as_percent_of_their_mean_size": 11.4}, "optB88-vdW against r²SCAN+rVV10": {"on_each_member's_sign": {"agree": 10, "disagree": 1}, "on_each_pair's_order": {"agree": 51, "disagree": 1, "too_close_to_tell": 3}, "mean_difference": -0.0709, "mean_absolute_difference_as_percent_of_the_mean_size": 8.9, "mean_absolute_difference_in_changes_between_members_as_percent_of_their_mean_size": 12.4}, "HSE06-D3(BJ) against r²SCAN+rVV10": {"on_each_member's_sign": {"agree": 10, "disagree": 1}, "on_each_pair's_order": {"agree": 53, "disagree": 0, "too_close_to_tell": 2}, "mean_difference": -0.127, "mean_absolute_difference_as_percent_of_the_mean_size": 13.3, "mean_absolute_difference_in_changes_between_members_as_percent_of_their_mean_size": 14.2}, "ωB97M-V against r²SCAN+rVV10": {"on_each_member's_sign": {"agree": 10, "disagree": 0}, "on_each_pair's_order": {"agree": 43, "disagree": 0, "too_close_to_tell": 2}, "mean_difference": 0.002, "mean_absolute_difference_as_percent_of_the_mean_size": 3.4, "mean_absolute_difference_in_changes_between_members_as_percent_of_their_mean_size": 9.5}}}, {"quantity": "the mean energy of adding a molecule, up to the full layer, in eV", "methods_and_checks": ["Plane-wave PAW DFT on slabs in the DFT code, with no zero-point terms. Learned potentials proposed the packings, r²SCAN+rVV10 relaxed them, and any other method is a single point on those. Each energy is that of its own equation, and the full layer is by our own criterion. A lower packing may exist. This method's transition states missed our check against measurements: r²SCAN+rVV10 put 18 of 19, mostly of small molecules on silicon and metals, lower against the gas than experiments do, and was off by 0.38 eV on average (76% of their mean size, or 3.7 decades in a rate at 250 °C), and rev-vdW-DF2 by 0.30 eV (59%). A second check judged r²SCAN+rVV10's mean errors by pass marks that we fixed beforehand. Its measurements are mostly of small molecules, and its desorptions mostly of weakly bound ones, near 200 K. The 55 free-energy barriers to desorption from metals were 22% off, mostly too high, which passes, but is no better than guessing one value for all (rev-vdW-DF2 was 30% off, mostly too low, and misses). Without Au and Ag r²SCAN+rVV10's error is 32%, which would miss. The 31 on bare oxides and graphite were 18% off, which passes (rev-vdW-DF2 was 29% off, and misses). The 20 prefactors of desorption were 1.5 decades off, mostly too high, which only just passes, but is no better than guessing one value for all. The 16 free-energy barriers to a first reaction on metals were 26% off, mostly too low, which misses (rev-vdW-DF2 was 26% off, mostly too low, and misses). The 14 free-energy barriers to a layer's decomposition on metals were 51% off, mostly too high, which misses, and is no better than guessing one value for all (rev-vdW-DF2 was 50% off, and misses). The worst was four times too high, in a perfect layer that left its fragments no free site, and 3 more layers gave no value. The 10 chances that a precursor reacts at a collision were 4.2 decades off, too high in 8, which misses, and is no better than guessing one value for all (rev-vdW-DF2 was 4.0 decades off, too high in 8, and misses). About half of those references are our estimates from the dose that saturates a face, whereas the calculation is for its best site. The 12 chances that H₂ or CH₄ reacts at a collision with a metal were 1.6 decades off, too high in 12, which passes (rev-vdW-DF2 was 1.0 decades off, too high in 10, and passes). The 43 full layers' densities were 27% off, which misses. On metals the outcome was right for 42 of 43 molecules that react on heating, and 18 of 27 that leave whole, which misses. Another 5 of its slowest cases hadn't ended. No rate was checked for a precursor of Mo, Ru or Hf, on a native oxide, or for any precursor on a layer. These are calculated steps on ideal slabs, and no forecast of whether or where a film grows, even where the methods agree. A rule that we built on such steps called 22 of 50 published cases of selective deposition rightly (44%), where always saying “no selectivity” gets 25."], "members": [{"member": "AcOH [acetic acid]", "note": "AcOH + OH* → C₂H₃O₂* + H₂O, up to 4.1 per nm².", "r²SCAN+rVV10": -0.27, "rev-vdW-DF2": -0.18, "optB88-vdW": -0.28, "HSE06-D3(BJ)": -0.22, "ωB97M-V": -0.26}, {"member": "BuPO₃H₂ [butylphosphonic acid]", "note": "BuPO₃H₂ + OH* → PC₄H₁₀O₃* + H₂O, up to 3.4 per nm².", "r²SCAN+rVV10": -1.29, "rev-vdW-DF2": -1.15, "optB88-vdW": -1.4, "HSE06-D3(BJ)": -1.42, "ωB97M-V": -1.36}, {"member": "BuSH [butanethiol]", "note": "BuSH + OH* → C₄H₉S* + H₂O, up to 2.7 per nm². Its own record lists a doubt.", "r²SCAN+rVV10": 0.05, "rev-vdW-DF2": 0.04, "optB88-vdW": -0.11, "HSE06-D3(BJ)": -0.17, "ωB97M-V": 0.07}, {"member": "EtOH [ethanol]", "note": "EtOH + OH* → C₂H₅O* + H₂O, up to 4.1 per nm². Its own record lists a doubt.", "r²SCAN+rVV10": -0.14, "rev-vdW-DF2": -0.14, "optB88-vdW": -0.23, "HSE06-D3(BJ)": -0.17, "ωB97M-V": -0.15}, {"member": "Hacac [acetylacetone (enol)]", "note": "Hacac + OH* → C₅H₇O₂* + H₂O, up to 2.0 per nm². Its own record lists a doubt.", "r²SCAN+rVV10": -0.6, "rev-vdW-DF2": -0.46, "optB88-vdW": -0.65, "HSE06-D3(BJ)": -0.62, "ωB97M-V": -0.65}, {"member": "Si(nPr)(OMe)₃ [trimethoxy(propyl)silane]", "note": "Si(nPr)(OMe)₃ + H* → SiC₅H₁₃O₂* + CH₄O, up to 2.0 per nm². Its own record lists a doubt.", "r²SCAN+rVV10": -0.95, "rev-vdW-DF2": -0.82, "optB88-vdW": -1.09, "HSE06-D3(BJ)": -1.14, "ωB97M-V": -1.06}, {"member": "SiMe₂(NMe₂)₂ [bis(dimethylamino)dimethylsilane]", "note": "SiMe₂(NMe₂)₂ + H* → SiC₄H₁₂N* + C₂H₇N, up to 2.0 per nm².", "r²SCAN+rVV10": -1.31, "rev-vdW-DF2": -1.17, "optB88-vdW": -1.41, "HSE06-D3(BJ)": -1.45, "ωB97M-V": -1.36}, {"member": "SiMe₃(NMe₂) [(dimethylamino)trimethylsilane]", "note": "SiMe₃(NMe₂) + H* → SiC₃H₉* + C₂H₇N, up to 3.4 per nm².", "r²SCAN+rVV10": -1.0, "rev-vdW-DF2": -0.95, "optB88-vdW": -1.13, "HSE06-D3(BJ)": -1.16, "ωB97M-V": -1.06}, {"member": "aniline", "note": "aniline + OH* → C₆H₆N* + H₂O, up to 2.7 per nm². Its own record lists a doubt.", "r²SCAN+rVV10": 0.3, "rev-vdW-DF2": 0.31, "optB88-vdW": 0.17, "HSE06-D3(BJ)": 0.11}, {"member": "hexyne [3-hexyne]", "note": "hexyne + H* → C₆H₁₁*, up to 2.7 per nm². Its own record lists a doubt.", "r²SCAN+rVV10": -1.76, "rev-vdW-DF2": -1.67, "optB88-vdW": -1.86, "HSE06-D3(BJ)": -1.84, "ωB97M-V": -1.64}, {"member": "pyridine", "note": "pyridine + H* → C₅H₆N*, up to 1.4 per nm². Its own record lists a doubt.", "r²SCAN+rVV10": -1.25, "rev-vdW-DF2": -1.18, "optB88-vdW": -1.39, "HSE06-D3(BJ)": -1.37, "ωB97M-V": -1.25}], "agreement": {"margin": 0.03, "all methods": {"on_each_member's_sign": {"agree": 10, "disagree": 1}, "on_each_pair's_order": {"agree": 50, "disagree": 0, "too_close_to_tell": 5}}, "rev-vdW-DF2 against r²SCAN+rVV10": {"on_each_member's_sign": {"agree": 11, "disagree": 0}, "on_each_pair's_order": {"agree": 52, "disagree": 0, "too_close_to_tell": 3}, "mean_difference": 0.0773, "mean_absolute_difference_as_percent_of_the_mean_size": 9.8, "mean_absolute_difference_in_changes_between_members_as_percent_of_their_mean_size": 8.7}, "optB88-vdW against r²SCAN+rVV10": {"on_each_member's_sign": {"agree": 10, "disagree": 1}, "on_each_pair's_order": {"agree": 52, "disagree": 0, "too_close_to_tell": 3}, "mean_difference": -0.105, "mean_absolute_difference_as_percent_of_the_mean_size": 13.0, "mean_absolute_difference_in_changes_between_members_as_percent_of_their_mean_size": 6.3}, "HSE06-D3(BJ) against r²SCAN+rVV10": {"on_each_member's_sign": {"agree": 10, "disagree": 1}, "on_each_pair's_order": {"agree": 52, "disagree": 0, "too_close_to_tell": 3}, "mean_difference": -0.112, "mean_absolute_difference_as_percent_of_the_mean_size": 14.9, "mean_absolute_difference_in_changes_between_members_as_percent_of_their_mean_size": 12.5}, "ωB97M-V against r²SCAN+rVV10": {"on_each_member's_sign": {"agree": 10, "disagree": 0}, "on_each_pair's_order": {"agree": 43, "disagree": 0, "too_close_to_tell": 2}, "mean_difference": -0.02, "mean_absolute_difference_as_percent_of_the_mean_size": 5.8, "mean_absolute_difference_in_changes_between_members_as_percent_of_their_mean_size": 10.3}}}]}